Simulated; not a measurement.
{"formula": "In2CrSnCl6", "space_group": "P-1", "property": "effective masses", "method": {"name": "r²SCAN+U+rVV10 without spin–orbit coupling or phonons, as the bare bands' conductivity masses, averaged over each edge's carriers at 300 K", "program": "The DFT code and BoltzTraP2 26.3.1"}, "notes": ["A carrier's mass is the harmonic mean over directions.", "The distance to the next band is the least at one k-point, among the states within 0.1 eV of the edge.", "The moments are held in their order, which a real crystal may have lost at 300 K. Another order, even of nearly the same energy, can halve or double a heavy mass.", "Values are capped at 50 mₑ. A heavier mass is only rough, and the interpolation's noise can make it far too light.", "These masses can depend strongly on the U, and with the same U two codes differed by a quarter in one of our tests. Real carriers in such a crystal may hop as small polarons, which are left out.", "The remaining notes are on the crystal's structure and ground state.", "In our tests on five chlorides and bromides, the gap in r²SCAN with a U was up to 1.5 eV too narrow.", "r²SCAN+U+rVV10 can choose the wrong magnetic order, or give one to a crystal that really has none.", "With a U, an order of the d orbitals can distort a crystal far more than it really does."], "caution": "Some of these results are doubtful; see the notes after them.", "structure": {"cell": {"a": 7.059, "b": 7.104, "c": 7.281, "alpha": 119.02, "beta": 116, "gamma": 90.66}, "sites": [["In", "2i", 0.2253, 0.7665, 0.4993], ["Cr", "1a", 0, 0, 0], ["Sn", "1e", 0.5, 0.5, 0], ["Cl", "2i", 0.1541, 0.6951, 0.9821], ["Cl", "2i", 0.2078, 0.2018, 0.4974], ["Cl", "2i", 0.3167, 0.1809, 0.0402]], "relaxed_in": "r²SCAN+U+rVV10 (U = 1 eV on Cr)", "starting_structure": "a calculated one from the Alexandria database"}, "values": {"electron_mass_mₑ": 3.8, "electron_masses_by_direction_mₑ": {"along b": 1.4, "at 8° from a": 12, "at 8° from the normal to the ab plane": "over 50"}, "electron_density_of_states_mass_mₑ": 4.7, "effective_density_of_conduction_states_at_300_K_per_cm3": 2.5e+20, "distance_to_the_next_conduction_band_of_its_spin_eV": 0.92, "hole_mass_mₑ": 2.2, "hole_masses_by_direction_mₑ": {"at 25° from [101]": 1.1, "at 3° from b": 2.3, "at 17° from [1−1−1]": 44}, "hole_density_of_states_mass_mₑ": 2.5, "effective_density_of_valence_states_at_300_K_per_cm3": 1e+20, "distance_to_the_next_valence_band_of_its_spin_eV": 0.98}, "ground_state": {"method": "r²SCAN+U+rVV10", "program": "dft", "energy_above_hull_meV_per_atom": 67, "magnetic_order": "antiferromagnetic"}, "notes_on_the_results": {"notes": ["Electrons: 1.44 mₑ along b, 12.5 at 8° from a and 73 at 8° from the normal to the ab plane, with a harmonic mean of 3.80. Their density-of-states mass, with all bands and valleys, is 4.66 mₑ. At the edge's own wavevector, the next band of its spin lies 0.97 eV higher. Among the states within 0.1 eV of the edge, that vertical distance falls to about 0.92 eV.", "The gap of these bands, 1.17 eV, is well under HSE06's, 2.49, but HSE06 can overstate the gaps of such compounds, so either may be the nearer.", "The magnetic cell is twice as large as the crystal's primitive cell. That folds the bands, so the next band can be the same one, brought from another wavevector.", "The remaining notes are on the crystal's structure and ground state.", "The crystal's relaxation began in space group R-3 with 10 atoms in the primitive cell, and didn't keep that symmetry.", "In rougher runs, whose k-points may differ, another magnetic order lies only 1.1 meV per Cr above the one that is given, and has a gap in r²SCAN+U+rVV10 that is about 0.4 eV narrower."], "on_the_method": {"known_error": "We have no test on magnets or on bands as narrow as its electrons', whose masses depend strongly on the functional and the U, and whose real carriers often hop as small polarons."}}, "run_times": {"this_property": ["r²SCAN+U+rVV10 single point with band energies, 5 runs (20 atoms, 90 k-points, spin-polarised): from 93 s (bands at 56 k-points) to 3.8 min (bands at 320 k-points) on 16 vCPUs (Intel Xeon), summing to 12 min.", "BoltzTraP2, band interpolation and Boltzmann transport (20 atoms, 4 bands, 585 irreducible k-points): 4 s on 4 vCPUs (AMD EPYC).", "Together these used 3.2 vCPU-hours."]}}